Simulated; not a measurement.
{"series": "Scattering at the faces of ScAl (CsCl type), flat and bare", "what_changes": "the face", "about": "These values are gathered from the members' own records, and the series may have further members that aren't given here. A pair of members is compared in the methods that have both. The methods disagree on it if two put it in opposite orders, each by more than any stated margin, and it's otherwise too close to tell if one is within that margin. Signs are counted likewise. A percentage is null where the mean size is within the margin. Agreement between methods doesn't show that they're right.", "quantities": [{"quantity": "drift_lost", "methods_and_checks": ["Plane-wave PAW DFT in the DFT code gave the probabilities with which the face reflects each Bloch state at the Fermi level of a half-infinite crystal into each other one. Boltzmann's equation then gave what that costs a current along the face, with the crystal's own band velocities and one mean free path for all states. Nothing is fitted. Each face is flat, and was relaxed in r²SCAN in its smallest repeat. All methods share those structures. Faces and their endings were chosen by their geometry, and not by their energies. drift_lost is 0 for a face that keeps every electron's velocity along it, and 1 for a diffuse one, and it passes 1 where electrons are turned back. One minus it is the specularity that gives a thick film the same resistivity under Fuchs' boundary condition on this crystal's own Fermi surface. That isn't the one that the free-electron formula would fit, nor the share that keeps its wavevector. The added resistivity times the thickness is for one such face on a film that is much thicker than the mean free path, and doesn't depend on that path. Both are means over the current's directions in the face, unless one is named. A point defect's cross-section is the rise in drift_lost over the flat bare face's, times the area for each defect. The atoms are frozen. Left out are roughness on scales beyond the cell, any conduction by surface states or by a covering layer itself, collisions while an electron lingers at the face, and a thin film's own quantised bands. This method missed its lab check. The main method differed from 14 measured rises in resistivity of thin single-crystal films, of 6 elemental metals, by a factor of 1.8 on average (all too low), with a guessed roughness or cover and the other face diffuse. In the one magnet it was over fourfold too low. It differed from 12 measured effects of covering or roughening a face by a factor of 2.0 on average, and on differences between one metal's covers did hardly better than predicting none. Nearly all of those measurements are from one laboratory. No compound has a firm check. Earlier calculations of scattering at faces missed too. For adsorbates in eight small cells, a cutoff of 570 eV, a thicker slab and a denser self-consistent mesh each moved drift_lost by at most 1.5%, four times the summed k-points by at most 3% (but one bare face's by 7%), and a deeper and finer relaxation by at most 6%. Cells 1.5 times as wide moved it by at most 3% for four rough faces and by +13% for an oxidised one, and raised four lone adsorbates' cross-sections by 0 to 23%. A smearing of 0.2 eV can itself change a face's reflections. Quantum wave packets, in tight-binding models fitted to DFT, were run on wide unrelaxed films 4 to 10 nm thick, with a lifetime of 15 fs. Their rise over the bulk's resistivity was the following multiple of this model's for the same finite film: 1.07 to 1.4 for rough Cu(111) and Cu(100), 1.4 to 1.6 for rough Rh(111), 1.6 to 2.4 for rough Mo(100), 0.8 to 0.9 for flat Cu(111), 1.2 to 1.3 for flat Rh(111), and 1.6 to 1.9 for flat Mo(100). On flat Cu(100) they gave a rise of 2 to 4%, where this model gives under 0.5%."], "members": [{"member": "ScAl(100), ending in Al", "note": "Its values are averaged over the thermal window at 300 K, and aren't the Fermi level's alone. With one lifetime in place of one path, its drift_lost in r²SCAN is 0.02.", "r²SCAN": 0.026, "PBEsol": 0.03, "LAK": 0.023}, {"member": "ScAl(110)", "note": "In this cell the flat bare face is unreconstructed, though in a wider one it reconstructs, and its drift_lost in r²SCAN is then 0.04 at the Fermi level. Its values are averaged over the thermal window at 300 K, and aren't the Fermi level's alone. With one lifetime in place of one path, its drift_lost in r²SCAN is 0.05.", "r²SCAN": 0.03, "PBEsol": 0.033, "LAK": 0.028}], "agreement": {"margin": 0.02, "all methods": {"on_each_member's_sign": {"agree": 2, "disagree": 0}, "on_each_pair's_order": {"agree": 0, "disagree": 0, "too_close_to_tell": 1}}, "PBEsol against r²SCAN": {"on_each_member's_sign": {"agree": 2, "disagree": 0}, "on_each_pair's_order": {"agree": 0, "disagree": 0, "too_close_to_tell": 1}, "mean_difference": 0.0035, "mean_absolute_difference_as_percent_of_the_mean_size": 12.5, "mean_absolute_difference_in_changes_between_members_as_percent_of_their_mean_size": null}, "LAK against r²SCAN": {"on_each_member's_sign": {"agree": 2, "disagree": 0}, "on_each_pair's_order": {"agree": 0, "disagree": 0, "too_close_to_tell": 1}, "mean_difference": -0.0025, "mean_absolute_difference_as_percent_of_the_mean_size": 8.9, "mean_absolute_difference_in_changes_between_members_as_percent_of_their_mean_size": null}}}, {"quantity": "one face's added resistivity times the film's thickness, in µΩ cm nm", "methods_and_checks": ["Plane-wave PAW DFT in the DFT code gave the probabilities with which the face reflects each Bloch state at the Fermi level of a half-infinite crystal into each other one. Boltzmann's equation then gave what that costs a current along the face, with the crystal's own band velocities and one mean free path for all states. Nothing is fitted. Each face is flat, and was relaxed in r²SCAN in its smallest repeat. All methods share those structures. Faces and their endings were chosen by their geometry, and not by their energies. drift_lost is 0 for a face that keeps every electron's velocity along it, and 1 for a diffuse one, and it passes 1 where electrons are turned back. One minus it is the specularity that gives a thick film the same resistivity under Fuchs' boundary condition on this crystal's own Fermi surface. That isn't the one that the free-electron formula would fit, nor the share that keeps its wavevector. The added resistivity times the thickness is for one such face on a film that is much thicker than the mean free path, and doesn't depend on that path. Both are means over the current's directions in the face, unless one is named. A point defect's cross-section is the rise in drift_lost over the flat bare face's, times the area for each defect. The atoms are frozen. Left out are roughness on scales beyond the cell, any conduction by surface states or by a covering layer itself, collisions while an electron lingers at the face, and a thin film's own quantised bands. This method missed its lab check. The main method differed from 14 measured rises in resistivity of thin single-crystal films, of 6 elemental metals, by a factor of 1.8 on average (all too low), with a guessed roughness or cover and the other face diffuse. In the one magnet it was over fourfold too low. It differed from 12 measured effects of covering or roughening a face by a factor of 2.0 on average, and on differences between one metal's covers did hardly better than predicting none. Nearly all of those measurements are from one laboratory. No compound has a firm check. Earlier calculations of scattering at faces missed too. For adsorbates in eight small cells, a cutoff of 570 eV, a thicker slab and a denser self-consistent mesh each moved drift_lost by at most 1.5%, four times the summed k-points by at most 3% (but one bare face's by 7%), and a deeper and finer relaxation by at most 6%. Cells 1.5 times as wide moved it by at most 3% for four rough faces and by +13% for an oxidised one, and raised four lone adsorbates' cross-sections by 0 to 23%. A smearing of 0.2 eV can itself change a face's reflections. Quantum wave packets, in tight-binding models fitted to DFT, were run on wide unrelaxed films 4 to 10 nm thick, with a lifetime of 15 fs. Their rise over the bulk's resistivity was the following multiple of this model's for the same finite film: 1.07 to 1.4 for rough Cu(111) and Cu(100), 1.4 to 1.6 for rough Rh(111), 1.6 to 2.4 for rough Mo(100), 0.8 to 0.9 for flat Cu(111), 1.2 to 1.3 for flat Rh(111), and 1.6 to 1.9 for flat Mo(100). On flat Cu(100) they gave a rise of 2 to 4%, where this model gives under 0.5%."], "members": [{"member": "ScAl(100), ending in Al", "note": "Its values are averaged over the thermal window at 300 K, and aren't the Fermi level's alone. With one lifetime in place of one path, its drift_lost in r²SCAN is 0.02.", "r²SCAN": 0.94, "PBEsol": 1.05, "LAK": 0.85}, {"member": "ScAl(110)", "note": "In this cell the flat bare face is unreconstructed, though in a wider one it reconstructs, and its drift_lost in r²SCAN is then 0.04 at the Fermi level. Its values are averaged over the thermal window at 300 K, and aren't the Fermi level's alone. With one lifetime in place of one path, its drift_lost in r²SCAN is 0.05.", "r²SCAN": 1.13, "PBEsol": 1.24, "LAK": 1.06}], "agreement": {"margin": 0.3, "all methods": {"on_each_member's_sign": {"agree": 2, "disagree": 0}, "on_each_pair's_order": {"agree": 0, "disagree": 0, "too_close_to_tell": 1}}, "PBEsol against r²SCAN": {"on_each_member's_sign": {"agree": 2, "disagree": 0}, "on_each_pair's_order": {"agree": 0, "disagree": 0, "too_close_to_tell": 1}, "mean_difference": 0.11, "mean_absolute_difference_as_percent_of_the_mean_size": 10.6, "mean_absolute_difference_in_changes_between_members_as_percent_of_their_mean_size": null}, "LAK against r²SCAN": {"on_each_member's_sign": {"agree": 2, "disagree": 0}, "on_each_pair's_order": {"agree": 0, "disagree": 0, "too_close_to_tell": 1}, "mean_difference": -0.08, "mean_absolute_difference_as_percent_of_the_mean_size": 7.7, "mean_absolute_difference_in_changes_between_members_as_percent_of_their_mean_size": null}}}]}